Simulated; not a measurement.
{"material": "amorphous SiO₂/largely crystalline HfO₂ with an oxide layer of 50% In and 50% Sc", "family": "dipole layers between amorphous silica and largely crystalline hafnia", "design": {"dopant": "In", "codopant": "Sc", "share": 50}, "added_cations_1e14_per_cm2": {"In": 3.63, "Sc": 3.63}, "method": "Learned potentials made this structure. NEP89 quenched the two films, and PET-MAD relaxed them, and then, with every mass set to 25 u, melted the middle of the stack at 5000 K, held it at 3200 K for 4.5 ps, cooled it to 1400 K in 9 ps and then to 100 K, and relaxed it. r²SCAN at 500 eV (PAW, Γ point, dipole correction) then relaxed it for up to 12 steps, towards 0.12 eV/Å. Atoms tagged 0 stayed where the potentials put them, and those tagged 2 moved as one body. The undoped stacks' and crystalline oxides' values were calculated beforehand in the DFT code, with the same PAW files. A threshold shift is the vacuum step of a blank, which is the same stack with a layer of HfO₂, less this stack's.", "check_against_measurements": "This method missed its check: for six elements, differences between mean shifts were 0.32 V off, where 0.25 was allowed and predicting no change gives 0.44. That supports a large change's direction, and not its size. The other quantities are unchecked. No measured shift was compared for In. Measured with Sc alone, in other stacks: −0.05 V for a whole film of its oxide, with fixed charge taken out (Adachi et al., ECS Transactions 11(4), 157, 2007).", "limits": "There is no silicon channel, gate metal or fixed charge, and the layer was put at the interface by hand. The potentials have no explicit long-range electrostatics. PET-MAD's energies favour large dipoles more than r²SCAN's do, so it probably exaggerates differences between layers. The slab's free faces can set its gap. The melt's height is fixed by an assumed volume for each oxide, which the added thickness mostly repeats.", "note": "This is one small glass. Its step scatters from glass to glass by 0.6 to 1.2 V, depending on the layer, so only the mean of many is a prediction. A state's shares are as the DFT code divides it among the atoms, and another division would give other shares.", "zero_of_the_shifts": "The blank only adds HfO₂ to HfO₂, which should shift nothing, yet its vacuum step lies 0.26 ± 0.05 V from that of the stack with no layer, for an unknown cause. So the zero of these shifts is unsure by about that much, and those from the blank were mostly more negative than the measured ones. This layer's mean shift is negative from the blank and positive from the stack with no layer, so the calculation doesn't show which way it moves a threshold.", "threshold_shift_of_all_cells_V": {"mean": -0.08, "standard_error": 0.066, "cells": 127, "mean_from_the_stack_with_no_layer": 0.192}, "r2SCAN": {"vacuum_step_hafnia_less_silica_eV": -1.845, "slab_gap_eV": 3.254, "highest_filled_state_shares": {"O": 0.95, "Si": 0.02, "Hf": 0.0, "Sc": 0.0, "In": 0.02}, "lowest_empty_state_shares": {"O": 0.52, "Si": 0.03, "Hf": 0.03, "Sc": 0.03, "In": 0.39}, "threshold_shift_V": 0.877, "largest_force_left_eV_per_angstrom": 0.242, "dopants": {"In": {"effective_coordination_number": 4.08, "oxygen_bond_angstrom": 2.068, "share_of_its_oxygens_on_Si": 0.4, "share_of_its_oxygens_on_Hf": 0.47}, "Sc": {"effective_coordination_number": 4.83, "oxygen_bond_angstrom": 2.079, "share_of_its_oxygens_on_Si": 0.15, "share_of_its_oxygens_on_Hf": 0.75}}, "Si_O_Si_bridges": 44, "oxygens_on_one_Si": 8, "O_O_bonds": 0}, "structure_from_the_learned_potentials": {"cell_angstrom": [10.5, 10.5, 29.0], "elements": "O O O Si O O Si O O Si Si Si O O Si Si O Si O Si O Si Si Si O O Si O Si O O O Si Si O O Si O O Si O O Si O O O O O O O O O O Si O Si Si O O Si O O O O O O O O Si O O O O Hf Hf O O O O O O O O Hf Hf O O Hf O O O Hf O O O O Hf Hf O O O O Hf O Hf O O O Hf O Hf Hf O O O O O Hf Hf Hf O O O Hf Hf O O Hf O Hf O O O Hf O Hf O O O O Hf O Hf O Sc Sc O In In O Sc Sc O O O O O O O In O O O In", "tags": "01101111001111000100001000001101110101111011110100001100111001111000101021211221222121121211111111222211122221221211122112212211122222112112221111111111111111111111", "positions_angstrom": [[9.99, 1.163, 5.399], [4.805, 8.19, 14.48], [5.076, 9.631, 12.267], [6.334, 0.602, 7.189], [10.263, 8.378, 9.356], [1.541, 2.054, 16.114], [8.886, 4.953, 14.001], [10.293, 8.258, 11.987], [8.33, 4.993, 7.892], [7.31, 4.896, 9.156], [0.099, 1.617, 9.321], [3.652, 7.696, 9.273], [8.191, 9.332, 10.632], [0.736, 2.867, 10.127], [10.016, 8.405, 7.78], [2.273, 7.023, 7.009], [2.165, 5.665, 6.111], [5.474, 6.418, 11.386], [5.89, 4.426, 8.475], [10.462, 2.546, 6.188], [2.137, 4.033, 8.18], [7.879, 7.685, 5.966], [1.276, 8.192, 12.675], [8.198, 4.75, 6.275], [9.816, 9.944, 7.279], [5.176, 10.099, 6.637], [4.969, 8.501, 6.859], [7.59, 0.715, 6.171], [2.882, 5.332, 12.166], [6.47, 5.86, 10.247], [8.616, 7.689, 7.403], [2.078, 6.776, 12.366], [9.382, 5.216, 10.88], [9.359, 8.202, 10.688], [2.608, 6.528, 8.534], [4.546, 5.408, 12.313], [9.007, 10.452, 5.954], [0.992, 8.358, 14.261], [2.671, 4.702, 10.674], [7.726, 0.259, 9.987], [3.724, 0.683, 10.793], [3.49, 7.952, 6.415], [5.835, 8.664, 13.321], [8.768, 6.705, 10.683], [9.085, 1.168, 9.789], [2.36, 4.231, 13.194], [8.546, 9.016, 5.202], [9.399, 4.837, 12.462], [6.987, 0.029, 8.554], [0.841, 7.789, 7.058], [8.214, 6.169, 5.432], [1.482, 3.083, 5.828], [4.251, 7.194, 10.648], [5.116, 0.64, 11.705], [6.249, 7.796, 6.121], [5.566, 3.624, 7.076], [1.489, 4.243, 9.684], [6.29, 7.37, 12.418], [1.169, 0.447, 9.765], [2.477, 4.132, 6.596], [10.492, 2.224, 7.771], [8.319, 4.167, 10.208], [6.533, 0.902, 10.894], [2.759, 9.015, 9.485], [2.035, 9.48, 11.965], [5.664, 2.043, 7.389], [4.088, 3.887, 6.448], [4.992, 8.235, 8.448], [2.415, 10.202, 10.542], [6.736, 4.058, 6.028], [0.265, 5.291, 10.027], [9.41, 3.754, 5.845], [3.671, 0.413, 21.784], [9.448, 0.271, 19.638], [2.259, 5.669, 22.269], [3.234, 1.276, 17.96], [2.822, 9.219, 19.875], [8.88, 2.171, 23.748], [8.882, 9.167, 23.75], [2.545, 5.658, 20.163], [1.144, 0.42, 21.984], [6.395, 3.921, 21.984], [0.822, 9.17, 23.796], [6.483, 5.632, 18.372], [10.175, 0.419, 23.376], [8.102, 0.564, 18.143], [7.864, 7.196, 18.158], [2.26, 9.169, 22.269], [5.302, 6.152, 16.746], [8.88, 5.671, 23.751], [2.466, 2.182, 20.151], [9.16, 3.874, 19.562], [7.738, 2.301, 20.108], [9.971, 4.139, 14.931], [7.795, 5.586, 20.143], [6.7, 1.91, 16.244], [3.847, 7.261, 19.725], [6.503, 2.068, 18.525], [8.923, 7.414, 21.791], [3.63, 9.167, 23.742], [8.923, 0.415, 21.793], [0.821, 2.17, 23.797], [7.609, 0.039, 15.523], [5.684, 0.168, 18.912], [1.486, 8.945, 18.098], [6.396, 0.422, 21.983], [3.67, 3.917, 21.786], [1.142, 3.919, 21.981], [4.923, 7.419, 23.371], [10.334, 3.604, 17.735], [7.511, 9.171, 22.277], [2.258, 2.171, 22.268], [2.748, 7.221, 18.068], [6.069, 2.17, 23.797], [5.084, 5.615, 19.827], [7.77, 3.936, 18.008], [10.297, 2.144, 19.816], [4.923, 0.419, 23.369], [10.175, 3.919, 23.375], [1.279, 2.238, 18.286], [5.919, 9.608, 16.507], [1.145, 7.419, 21.983], [6.396, 7.421, 21.986], [3.864, 3.913, 19.723], [4.923, 3.919, 23.37], [6.07, 5.669, 23.798], [8.748, 6.446, 14.531], [6.997, 9.138, 18.163], [7.908, 9.159, 20.08], [7.51, 2.171, 22.276], [3.628, 2.168, 23.739], [3.63, 5.671, 23.741], [0.823, 5.668, 23.795], [10.175, 7.419, 23.375], [5.262, 3.788, 18.083], [9.184, 7.278, 19.687], [3.672, 7.415, 21.784], [5.058, 2.275, 20.041], [10.313, 5.633, 19.474], [8.92, 3.918, 21.793], [7.51, 5.67, 22.278], [6.07, 9.172, 23.797], [3.923, 0.604, 19.714], [9.061, 1.339, 15.243], [8.76, 2.984, 16.142], [4.479, 8.158, 16.37], [0.289, 7.476, 17.363], [9.904, 7.827, 15.451], [3.98, 4.584, 16.519], [5.089, 1.703, 12.923], [3.172, 0.981, 16.058], [1.314, 5.658, 17.983], [0.578, 0.304, 18.208], [2.093, 5.35, 16.084], [7.573, 4.02, 14.467], [5.386, 7.961, 18.646], [8.579, 9.104, 16.466], [2.547, 3.953, 18.192], [4.067, 2.859, 15.378], [5.889, 2.81, 14.38], [10.447, 8.895, 19.67], [7.084, 9.557, 13.9], [2.816, 9.499, 16.624], [1.49, 3.758, 14.893]]}, "structure_after_r2SCAN": {"cell_angstrom": [10.5, 10.5, 29.0], "elements": "O O O Si O O Si O O Si Si Si O O Si Si O Si O Si O Si Si Si O O Si O Si O O O Si Si O O Si O O Si O O Si O O O O O O O O O O Si O Si Si O O Si O O O O O O O O Si O O O O Hf Hf O O O O O O O O Hf Hf O O Hf O O O Hf O O O O Hf Hf O O O O Hf O Hf O O O Hf O Hf Hf O O O O O Hf Hf Hf O O O Hf Hf O O Hf O Hf O O O Hf O Hf O O O O Hf O Hf O Sc Sc O In In O Sc Sc O O O O O O O In O O O In", "tags": "01101111001111000100001000001101110101111011110100001100111001111000101021211221222121121211111111222211122221221211122112212211122222112112221111111111111111111111", "positions_angstrom": [[9.99, 1.163, 5.399], [4.985, 8.332, 14.252], [5.206, 9.539, 11.929], [6.334, 0.602, 7.189], [10.3, 8.439, 9.347], [1.948, 2.271, 15.846], [9.106, 5.129, 13.868], [10.366, 8.286, 11.962], [8.33, 4.993, 7.892], [7.31, 4.896, 9.156], [0.121, 1.659, 9.319], [3.648, 7.7, 9.256], [8.236, 9.398, 10.63], [0.725, 2.92, 10.138], [10.016, 8.405, 7.78], [2.273, 7.023, 7.009], [2.165, 5.665, 6.111], [5.488, 6.387, 11.306], [5.89, 4.426, 8.475], [10.462, 2.546, 6.188], [2.137, 4.033, 8.18], [7.879, 7.685, 5.966], [1.381, 8.224, 12.592], [8.198, 4.75, 6.275], [9.816, 9.944, 7.279], [5.176, 10.099, 6.637], [4.969, 8.501, 6.859], [7.59, 0.715, 6.171], [2.924, 5.347, 12.06], [6.489, 5.893, 10.168], [8.616, 7.689, 7.403], [2.149, 6.8, 12.263], [9.446, 5.311, 10.781], [9.402, 8.266, 10.678], [2.608, 6.528, 8.534], [4.599, 5.354, 12.242], [9.007, 10.452, 5.954], [1.207, 8.402, 14.18], [2.713, 4.74, 10.571], [7.759, 0.304, 9.961], [3.766, 0.747, 10.753], [3.49, 7.952, 6.415], [5.987, 8.654, 13.043], [8.79, 6.779, 10.61], [9.108, 1.214, 9.773], [2.356, 4.209, 13.009], [8.546, 9.016, 5.202], [9.656, 5.027, 12.356], [6.987, 0.029, 8.554], [0.841, 7.789, 7.058], [8.214, 6.169, 5.432], [1.482, 3.083, 5.828], [4.245, 7.161, 10.62], [5.176, 0.606, 11.607], [6.249, 7.796, 6.121], [5.566, 3.624, 7.076], [1.492, 4.272, 9.648], [6.386, 7.273, 12.303], [1.217, 0.509, 9.732], [2.477, 4.132, 6.596], [10.492, 2.224, 7.771], [8.341, 4.227, 10.235], [6.589, 1.022, 10.862], [2.79, 9.045, 9.454], [2.11, 9.532, 11.908], [5.664, 2.043, 7.389], [4.088, 3.887, 6.448], [4.992, 8.235, 8.448], [2.461, 10.254, 10.485], [6.736, 4.058, 6.028], [0.285, 5.356, 9.87], [9.41, 3.754, 5.845], [4.345, 0.695, 21.361], [10.032, 0.624, 19.238], [2.932, 5.952, 21.846], [3.848, 1.539, 17.535], [3.415, 9.514, 19.498], [9.553, 2.453, 23.325], [9.555, 9.449, 23.326], [3.191, 5.917, 19.727], [1.817, 0.702, 21.56], [7.068, 4.203, 21.561], [1.496, 9.453, 23.372], [7.163, 5.821, 17.91], [10.849, 0.701, 22.952], [8.739, 0.941, 17.689], [8.423, 7.475, 17.707], [2.934, 9.452, 21.846], [5.831, 6.454, 16.44], [9.554, 5.953, 23.328], [3.146, 2.462, 19.744], [9.831, 4.187, 19.181], [8.412, 2.543, 19.718], [10.182, 4.322, 14.814], [8.414, 5.849, 19.682], [7.1, 2.011, 15.807], [4.474, 7.542, 19.308], [7.134, 2.338, 18.146], [9.597, 7.696, 21.368], [4.303, 9.45, 23.319], [9.597, 0.697, 21.369], [1.495, 2.453, 23.373], [7.887, 0.112, 14.923], [6.322, 0.467, 18.511], [2.026, 9.251, 17.81], [7.069, 0.704, 21.56], [4.344, 4.199, 21.362], [1.816, 4.202, 21.558], [5.597, 7.702, 22.947], [11.192, 4.122, 17.561], [8.185, 9.453, 21.853], [2.932, 2.453, 21.845], [3.322, 7.555, 17.677], [6.743, 2.452, 23.374], [5.741, 5.92, 19.358], [8.461, 4.11, 17.572], [10.946, 2.452, 19.453], [5.596, 0.701, 22.946], [10.849, 4.201, 22.952], [1.934, 2.534, 17.966], [6.35, 9.861, 16.114], [1.818, 7.701, 21.559], [7.07, 7.703, 21.562], [4.583, 4.195, 19.303], [5.597, 4.202, 22.946], [6.744, 5.952, 23.374], [8.911, 6.582, 14.488], [7.55, 9.447, 17.733], [8.51, 9.45, 19.62], [8.184, 2.453, 21.852], [4.302, 2.45, 23.316], [4.304, 5.953, 23.317], [1.497, 5.951, 23.372], [10.849, 7.701, 22.951], [5.943, 4.042, 17.654], [9.827, 7.608, 19.209], [4.346, 7.698, 21.361], [5.711, 2.536, 19.646], [10.948, 5.96, 19.318], [9.594, 4.2, 21.369], [8.184, 5.953, 21.854], [6.743, 9.454, 23.373], [4.549, 0.877, 19.278], [9.302, 1.416, 14.495], [9.009, 2.883, 15.636], [4.871, 8.433, 16.158], [0.681, 7.732, 17.3], [10.187, 7.865, 15.398], [4.488, 4.95, 16.104], [5.186, 1.443, 13.021], [3.612, 1.258, 15.609], [1.918, 5.872, 17.816], [1.158, 0.611, 17.87], [2.542, 5.713, 15.815], [7.812, 4.135, 14.171], [5.909, 8.368, 18.256], [8.955, 9.4, 16.048], [3.278, 4.223, 17.787], [4.442, 3.189, 15.064], [6.161, 2.93, 14.008], [11.048, 9.257, 19.395], [7.317, 9.5, 13.439], [3.248, 9.823, 16.283], [1.723, 4.089, 14.871]]}, "run_times": ["melt and quench of 2 cells with the learned potential PET-MAD, 64 runs (164 atoms): 2,557 to 7,213 s each on 4 vCPUs (AMD EPYC, Intel Xeon).", "r²SCAN relaxation, 128 runs (164 atoms): 101 to 719 s each on 16 vCPUs (AMD EPYC, Intel Xeon).", "HSE06 single point, 4 runs (164 atoms): 594 to 761 s each on 16 vCPUs (AMD EPYC, Intel Xeon)."]}